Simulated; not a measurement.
{"property": "capture of carriers at a defect's level", "host": "α-Al₂O₃", "formula": "Al2O3", "space_group": "R-3c", "defect": "Cl on a site of O next to an interstitial O", "symbol": "Cl_O–O_i", "level": "(+1/0)", "series": ["Capture at the levels of Cl_O–O_i in α-Al₂O₃", "Capture at the (+1/0) level of Cl_O in α-Al₂O₃, alone and with a neighbouring defect", "Capture at the (+1/0) level of O_i in α-Al₂O₃, alone and with a neighbouring defect"], "method": "Every value is calculated by DFT, and not measured, in our plane-wave PAW DFT code. Each is under its method's name: the screened hybrid HSE06; DD-r²SCAN, which is r²SCAN with a share of 1/ε∞ = 0.322 of unscreened exact exchange; the middle-range hybrid HISS; or plain r²SCAN, whose gap is too narrow. The cell has 190 sites, on r²SCAN's lattice, with one mean-value k-point and smooth cutoffs centred on 510 eV (HSE06 and HISS) and 540 eV (DD-r²SCAN and r²SCAN). Each charge's start came from a search of many sites, shapes and spins in r²SCAN and HSE06, on an earlier build. HSE06 relaxed those starts. To find two states that a downhill path joins, one charge's structure is then given the other charge and relaxed. Each method relaxed both states at those spins, and followed each along the line through the minima, with closed shells kept unpolarised. Lower electronic states were searched for at both minima's structures, and not at the other points. The points take a looser SCF tolerance than the default, which moved a test's energy by under 0.2 meV. Where the carrier leaves its orbital on the defect, the difference of the two curves is extended as a straight line. Levels have Kumagai and Oba's correction (Phys. Rev. B 89, 195205), and count from that method's own band edges. The ions beyond the cell are added, as a second vibration that a point charge displaces, to the relaxation energies, Huang–Rhys factors, light, barriers and cross-sections. Cross-sections follow Alkauskas, Yan and Van de Walle (Phys. Rev. B 90, 075202), on each method's anharmonic curves. All take HSE06's electron–phonon coupling with the bands within 26 meV of the edge, uncorrected for the cell's charge, and a point charge's Sommerfeld factor at HSE06's harmonic mean mass. That analysis is by our own code. There is no spin–orbit coupling, dispersion term, vibrational entropy or narrowing of the gap by vibrations.", "lab_check": {"result": "This kind missed most of the marks that were set before it was compared with measurements. Only its levels passed. The figures are HSE06's, mostly for Si, Ge and GaN, and no gate oxide or silicon nitride was checked.", "levels": "Passed in HSE06 and DD-r²SCAN, and missed in the other two. 55 of 57 were found, and missed by 0.13 eV on average (10% of the gap), and by up to 0.67. DD-r²SCAN's missed by 0.13, HISS's by 0.18 and r²SCAN's by 0.28. Differences within a host missed by 0.14 eV, which is 90% of their mean size, though those over 0.2 eV had the right sign in 93% of pairs. The only three in oxides (Ga₂O₃ and ZnO) were all about 0.4 eV too shallow (34 to 71% of their depth). HSE06's gaps of GaN and AlN are 8% too narrow, and the other hybrids' 5 to 16% too wide. Oxides' gaps may be further off.", "relaxation_energies": "Missed. 20 were too large by 0.17 eV on average (53% of the measured mean), as an offset and not a factor, and the other hybrids' were larger still. In GaN about 0.07 eV of that comes from how the measured ones are defined. Changes within a host were good to 28%, and those over 0.1 eV had the right sign in 96% of pairs. Ten phonon energies were 37% too low, largely as they leave out the ions beyond the cell.", "light": "Missed. All 16 energies were too low, by 0.45 eV on average (17%; DD-r²SCAN's missed by 12% and HISS's by 11%) and by up to 1.3 in ZnO, though changes over 0.2 eV within a host all had the right sign. Ten widths in GaN were within 11% on average, but their order was unreliable.", "cross_sections": "Missed badly. 30 of 44 got a value. The 16 that release under three times their relaxation energy were off by a median factor of 10, and by up to 10⁵. The other 14 were off by a median factor of about 6,000, and by up to 10¹⁰ or more, nearly all too low, as were all 7 at attractive centres.", "barriers": "Missed. The cross-sections' own had a value for only 11, which missed by 0.02 eV on average, or as much as their size. Of the 16 classical barriers on the curves, 8 were under 0.1 eV, and the rest were 0.12 to 2.3 eV. So a high barrier or a small cross-section here doesn't show that the real capture is slow."}, "known_error": "A random sample, of 69 levels of 25 defects, was repeated in HSE06 in a cell about twice as large, at one k-point. In gaps over 2 eV the levels moved by 0.3% of the gap on average, the relaxation energies by 1.5% of their mean and the barriers by 5% of theirs. In narrower gaps those were 1.3%, 7% and 27%, the last mostly in a few cases. Cross-sections typically moved under twofold, but at worst by over 10⁵ (in Ge). By the later, fuller set of those repeats, about one in nine distances between the minima, and one in seven Huang–Rhys factors, moved by 10% or more. Searching 26 crossings in all coordinates changed their barriers by about 20% of their mean, and lowered 5 by over 0.1 eV. In a small cell, VASP's HSE06 repeated 172 sums of the two relaxation energies to 0.3% of their mean in the wider gaps, and to 0.5% in the narrower. In one more it ended in another electronic state, and was 55% higher. A barrier that rests on an extended curve is rough. Searching 61 defects again, with three times the random moves, found a lower state at 7 of their 183 stable charges (4%).", "definitions": "Q is the mass-weighted distance along the straight line from the higher charge's minimum (x = 0) to the lower's (x = 1). A charge's relaxation energy is its energy at the other's structure above its own minimum. Its phonon energy is from the cell's curvature along Q about that minimum, and its Huang–Rhys factor counts the phonons in its relaxation. A barrier on the curves is the least classical energy at which the two states meet, with the carrier at its band's edge. Tunnelling or a crossing off the line can make a real activation energy far lower, and a repulsive centre's field adds to it. Marcus's is (released − λ)²/4λ, for the mean relaxation energy λ, where the two are within twofold. A capture is inverted if it releases more than the final charge's relaxation energy. Light's energies are vertical ones, between the level and that band's edge. They're given where they lie in the gap and both charges keep the carrier on the defect, and don't show that it glows. A width is at half height, for a Gaussian. It takes one vibration along the line for all those in the cell, and so is narrower than they would give wherever soft and stiff ones both take part. A cross-section is for direct capture by many phonons alone, into one final structure, and is the coefficient over √(3kT/m), with the density-of-states mass. It leaves out capture through excited or hydrogen-like states, other vibrations, Auger capture and light, so a real one can be far larger. The carrier is taken to be in its band, though many oxides trap holes by themselves. A host's atom between the sites, with an empty site beside it, has sometimes just swung aside by about 1 Å, with its bonds whole. A small v is a vacancy.", "notes_with_values_in_HSE06_unless_they_name_another_method": ["Some of these results are doubtful; see the notes after them."], "band_gap_eV": {"HSE06": 8.11, "DD-r²SCAN": 10.15, "HISS": 9.45, "r²SCAN": 7.15}, "level_above_valence_band_eV": {"HSE06": 4.22, "DD-r²SCAN": 5.21, "HISS": 4.94, "r²SCAN": 3.22}, "distance_between_the_minima_u½Å": {"HSE06": 2.87, "DD-r²SCAN": 2.96, "HISS": 2.98, "r²SCAN": 2.8}, "longest_move_of_an_atom_Å": {"HSE06": 0.32, "DD-r²SCAN": 0.33, "HISS": 0.33, "r²SCAN": 0.31}, "part_of_each_relaxation_energy_from_ions_beyond_the_cell_eV": 0.39, "states": [{"charge": 1, "net_spin_μB": 0, "structure_in_HSE06": "One Cl lies on a 4-fold site of O, with 4 Al at 2.14 to 2.30 Å and 6 O at 2.50 to 2.74 Å. One O lies 0.74 Å from a 4-fold site of O, with 1 O at 1.43 Å and 2 Al at 1.88 to 1.90 Å. Those two atoms are 2.50 Å apart. Of the host's other atoms, these have drawn apart: Al–O from 1.97 to 2.61 Å.", "relaxation_energy_eV": {"HSE06": 3.14, "DD-r²SCAN": 3.45, "HISS": 3.57, "r²SCAN": 2.67}, "phonon_energy_meV": {"HSE06": 61, "DD-r²SCAN": 60, "HISS": 62, "r²SCAN": 58}, "Huang_Rhys_factor": {"HSE06": 49.0, "DD-r²SCAN": 55.0, "HISS": 55.0, "r²SCAN": 43.0}}, {"charge": 0, "net_spin_μB": 1, "structure_in_HSE06": "One Cl lies on a 4-fold site of O, with 4 Al at 2.16 to 2.31 Å and 8 O at 2.63 to 2.79 Å. One O lies 0.96 Å from a 4-fold site of O, with 3 Al at 1.81 to 1.99 Å and 3 O at 1.86 to 2.32 Å. Those two atoms are 2.63 Å apart. Of the host's other atoms, these have drawn apart: Al–O from 1.97 to 2.92 Å. Only an atom's twelve nearest neighbours are counted, and others may be as near as the last.", "relaxation_is_a_rough_one_from_an_extended_curve_in": "HSE06, HISS and r²SCAN", "relaxation_energy_eV": {"HSE06": 4.71, "DD-r²SCAN": 5.04, "HISS": 5.19, "r²SCAN": 4.29}, "phonon_energy_meV": {"HSE06": 63, "DD-r²SCAN": 63, "HISS": 64, "r²SCAN": 61}, "Huang_Rhys_factor": {"HSE06": 73.0, "DD-r²SCAN": 77.0, "HISS": 79.0, "r²SCAN": 68.0}}], "electron_capture": {"reaction": "Cl_O–O_i(+1) + e⁻ → Cl_O–O_i(0)", "centre": "attractive", "energy_released_eV": {"HSE06": 3.9, "DD-r²SCAN": 4.93, "HISS": 4.5, "r²SCAN": 3.93}, "barrier_rests_on_an_extended_curve_in": "HSE06, HISS and r²SCAN", "barrier_on_the_curves_eV": {"HSE06": 0.03, "DD-r²SCAN": 0.0, "HISS": 0.02, "r²SCAN": 0.01}, "Marcus's_barrier_eV": {"HSE06": 0.0, "DD-r²SCAN": 0.03, "HISS": 0.0, "r²SCAN": 0.01}, "absorbed_light_that_frees_the_carrier_eV": {"HSE06": 7.04, "DD-r²SCAN": 8.39, "HISS": 8.07, "r²SCAN": 6.59}, "doubts_on_the_cross_section": "The coupling along the line is very weak, as it is where symmetry forbids it, so other vibrations, or a band just past the edge, may carry the capture. An attractive centre often captures much faster through its hydrogen-like states.", "direct_multiphonon_cross_section_at_300_K_cm²": {"HSE06": 4.4e-17, "DD-r²SCAN": 1.3e-16, "HISS": 6.2e-17, "r²SCAN": 8.8e-17}, "its_range_among_the_hybrids_in_decades": 0.5, "in_HSE06": {"coupling_eV_per_u½Å": 0.0016, "coupling_taken_at": "Cl_O–O_i(0)", "Sommerfeld_factor_at_300_K": 10.0, "coefficient_at_300_K_cm³_per_s": 8.2e-10, "cross_section_cm²": {"150 K": 8.3e-17, "450 K": 3e-17}, "its_activation_energy_near_300_K_eV": -0.02}}, "hole_capture": {"reaction": "Cl_O–O_i(0) + h⁺ → Cl_O–O_i(+1)", "centre": "neutral", "energy_released_eV": {"HSE06": 4.22, "DD-r²SCAN": 5.21, "HISS": 4.94, "r²SCAN": 3.22}, "barrier_on_the_curves_eV": {"r²SCAN": 0.07}, "Marcus's_barrier_eV": {"HSE06": 0.01, "DD-r²SCAN": 0.06, "HISS": 0.02, "r²SCAN": 0.0}, "emitted_light_eV": {"HSE06": 1.08, "DD-r²SCAN": 1.76, "HISS": 1.37, "r²SCAN": 0.56}, "its_width_at_0_K_eV": {"HSE06": 0.83, "DD-r²SCAN": 0.89, "HISS": 0.9}, "doubts_on_the_cross_section": "In HSE06 and r²SCAN the curves cross close to the minimum at which the coupling was taken, where a coupling that is linear in the move vanishes, so the cross-section may be off tenfold or more, mostly by being too small.", "direct_multiphonon_cross_section_at_300_K_cm²": {"HSE06": 1.4e-18, "DD-r²SCAN": 1.6e-20, "HISS": 4.2e-19, "r²SCAN": 9e-18}, "its_range_among_the_hybrids_in_decades": 1.9, "in_HSE06": {"coupling_eV_per_u½Å": 0.013, "coupling_taken_at": "Cl_O–O_i(0)", "Sommerfeld_factor_at_300_K": 1.0, "coefficient_at_300_K_cm³_per_s": 1.1e-11, "cross_section_cm²": {"150 K": 1.3e-18, "450 K": 2e-18}, "its_activation_energy_near_300_K_eV": 0.02}}, "agreement_between_methods": {"the_level_lies": {"in the gap's upper half": "HSE06, DD-r²SCAN and HISS", "in the gap's lower half": "r²SCAN"}, "the_lower_barrier_on_the_curves_is": {"the electron's": "HSE06, DD-r²SCAN, HISS and r²SCAN"}, "the_electron's_capture_is": {"not inverted": "HSE06, DD-r²SCAN, HISS and r²SCAN"}, "the_hole's_capture_is": {"inverted": "HSE06, DD-r²SCAN, HISS and r²SCAN"}, "range_of_λ_among_the_hybrids_as_percent_of_its_mean": 11}, "atoms_in_HSE06": {"orbital_that_takes_the_carrier": "By Löwdin's projections at x = 0.5 and one k-point, which can make like atoms differ, it has 45% on O2 (mostly p) and 45% on O1 (mostly p), and 1% on the half of the atoms that is furthest from the defect.", "bonds_and_near_distances_that_change_most_Å_from_+1_to_0": ["O2–O1 1.426 → 1.860", "Al5–O1 2.292 → 1.986", "Al1–O2 2.196 → 1.947", "Al5–O5 1.880 → 2.068", "O4–Al1 1.893 → 2.067", "Al6–O2 1.959 → 1.841"], "columns": "atom | place at x = 0, in Å from the defect's middle | move to x = 1, in Å | moments at x = 0 and 1, in μB | Bader charges likewise", "nearest_atoms": ["O1 | -1.15 0.41 -0.26 | -0.12 0.03 -0.29 | 0.00 0.43 | -0.90 -1.32", "Cl1 | 1.15 -0.41 0.26 | -0.06 0.02 0.00 | 0.00 0.00 | -0.92 -0.93", "O2 | -1.22 1.47 0.70 | -0.08 -0.01 0.31 | 0.00 0.45 | -0.90 -1.31", "Al1 | -2.04 -0.52 1.10 | 0.08 0.16 -0.10 | 0.00 0.01 | 2.60 2.60", "Al2 | 0.29 0.96 -1.36 | -0.04 -0.03 -0.04 | 0.00 0.01 | 2.58 2.57", "Al3 | 3.04 -0.46 1.25 | -0.03 0.01 0.00 | 0.00 0.00 | 2.57 2.57", "Al4 | 0.25 -2.09 -0.77 | 0.01 0.01 -0.03 | 0.00 0.00 | 2.57 2.57", "O3 | -0.35 -0.63 -2.06 | 0.06 -0.05 -0.08 | 0.00 0.04 | -1.70 -1.70", "Al5 | -2.09 2.48 -0.61 | 0.10 -0.18 0.10 | 0.00 0.01 | 2.59 2.60", "Al6 | 0.38 1.13 1.78 | -0.04 0.01 0.02 | 0.00 0.01 | 2.58 2.58", "O4 | -2.73 -1.71 2.41 | 0.00 0.03 -0.01 | 0.00 0.00 | -1.73 -1.72", "O5 | -2.76 3.64 -1.92 | 0.00 -0.04 0.01 | 0.00 0.00 | -1.73 -1.72"]}, "curves_in_HSE06": {"columns": "x | Q in u½Å | the cell's energy in eV above its own minimum, of Cl_O–O_i(+1) | of Cl_O–O_i(0). Brackets mark a point that the curve leaves out, as one charge's electrons are changing their state there or before it, and a dash one that wasn't obtained.", "points": ["-0.81 | -2.33 | 2.577 | (6.610)", "-0.60 | -1.71 | 1.398 | (5.439)", "-0.40 | -1.14 | 0.609 | (4.654)", "-0.21 | -0.59 | 0.159 | (4.205)", "0.00 | 0.00 | 0.000 | (3.994)", "0.25 | 0.72 | 0.214 | 2.441", "0.50 | 1.43 | 0.803 | 1.054", "0.75 | 2.15 | 1.681 | 0.253", "1.00 | 2.87 | 2.745 | 0.000", "1.18 | 3.40 | 3.576 | 0.126", "1.40 | 4.03 | 4.564 | 0.579", "1.64 | 4.71 | (5.607) | 1.361", "1.92 | 5.52 | (6.868) | 2.506"]}, "host_crystal": {"primitive_cell_Å": ["-4.7596 0.0000 0.0000", "2.3798 -4.1219 0.0000", "-2.3798 1.3740 4.3321"], "supercell_matrix": [[-2, -3, -1], [0, 2, -1], [3, 0, -1]], "nearest_image_Å": 12.7, "means_over_directions_in_r²SCAN": {"optical_permittivity": 3.1, "static_permittivity": 10.1, "mean_longitudinal_optical_phonon_meV": 108}, "masses_of_one_band_and_valley_in_HSE06": {"electron": {"density_of_states": 0.38, "harmonic_mean": 0.38}, "hole": {"density_of_states": 2.1, "harmonic_mean": 0.9}}}, "notes_on_the_results": {"notes_with_values_in_HSE06_unless_they_name_another_method": ["At the other charge's structure Cl_O–O_i(+1) has a lower electronic state than the one whose values are given: by 0.12 eV in DD-r²SCAN (net spin 0 μB) and 0.06 eV in HISS (net spin 0 μB).", "Cl_O–O_i(0) is never the lowest charge (a negative U), by at least 0.39 eV: +1 and -1 are equal at 3.83 eV from the valence band's edge."]}, "run_times": ["HSE06 relaxation and search for lower electronic states in our DFT code, 3 runs (191 atoms): 18 to 27 s each on one H100.", "HSE06 in our DFT code: both charges' relaxations, the points of both curves, and the searches for lower electronic states (191 atoms): 205 s on one H100.", "HSE06 relaxation of the perfect supercell, and band edges in the primitive cell, in our DFT code (190 atoms): 22 s on one H200.", "HSE06 electron–phonon couplings with the band edges in our DFT code (191 atoms): 78 s on one H100.", "DD-r²SCAN in our DFT code: both charges' relaxations, the points of both curves, and the searches for lower electronic states (191 atoms): 247 s on one H100.", "DD-r²SCAN relaxation of the perfect supercell, and band edges in the primitive cell, in our DFT code (190 atoms): 14 s on one H200.", "HISS in our DFT code: both charges' relaxations, the points of both curves, and the searches for lower electronic states (191 atoms): 290 s on one H100.", "HISS relaxation of the perfect supercell, and band edges in the primitive cell, in our DFT code (190 atoms): 28 s on one H200.", "r²SCAN in our DFT code: both charges' relaxations, the points of both curves, and the searches for lower electronic states (191 atoms): 709 s on 32 vCPUs (Intel Xeon 6975P-C).", "r²SCAN relaxation of the perfect supercell, and band edges in the primitive cell, in our DFT code (190 atoms): 12 s on 32 vCPUs (AMD EPYC)."]}